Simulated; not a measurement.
{"formula": "PuO(AsO4)", "space_group": "C2/c", "property": "effective masses", "method": {"name": "r²SCAN without spin–orbit coupling or phonons, as the bare bands' conductivity masses, averaged over each edge's carriers at 300 K", "program": "The DFT code and BoltzTraP2 26.3.1"}, "notes": ["A carrier's mass is the harmonic mean over directions.", "The distance to the next band is the least at one k-point, among the states within 0.1 eV of the edge.", "The moments are held in their order, which a real crystal may have lost at 300 K. Another order, even of nearly the same energy, can halve or double a heavy mass.", "Values are capped at 50 mₑ. A heavier mass is only rough, and the interpolation's noise can make it far too light.", "In reality an actinide's 5f bands are much changed by spin–orbit coupling and by correlation, which are left out, so the figures for any edge that is made of them are only a rough guide.", "Coordinates of k are in the reciprocal axes of the conventional cell.", "The remaining notes are on the crystal's structure and ground state.", "A partly filled 5f shell has several states in r²SCAN, and a calculation can end in one that is up to 0.1 eV per atom above the lowest, with another gap and another ranking of the magnetic orders.", "r²SCAN puts the filled 5f levels of plutonium too high and the empty ones too low, so the real gap may be much wider than r²SCAN's, as it was by 1.5 to 2 eV in our tests of three dioxides.", "r²SCAN can choose the wrong magnetic order, or give one to a crystal that really has none."], "caution": "Some of these results are doubtful; see the notes after them.", "structure": {"cell": {"a": 8.17, "b": 7.784, "c": 7.961, "beta": 120.14}, "sites": [["Pu", "4a", 0, 0, 0], ["As", "4e", 0, 0.3907, 0.25], ["O", "4e", 0, 0.941, 0.25], ["O", "8f", -0.0151, 0.2674, 0.0672], ["O", "8f", 0.192, 0.5171, 0.3375]], "relaxed_in": "r²SCAN", "starting_structure": "a calculated one from the Alexandria database"}, "values": {"electron_mass_mₑ": 41, "electron_masses_by_direction_mₑ": {"along c": 17, "normal to the bc plane": "over 50", "along b": "over 50"}, "electron_density_of_states_mass_mₑ": 24, "effective_density_of_conduction_states_at_300_K_per_cm3": 2.9e+21, "conduction_bottom_at": "zone-boundary point k = (0, 1, 0)", "distance_to_the_next_conduction_band_of_its_spin_eV": 0.05, "hole_mass_mₑ": 9.4, "hole_masses_by_direction_mₑ": {"at 19° from c": 6.5, "along b": 11, "at 19° from the normal to the bc plane": 14}, "hole_density_of_states_mass_mₑ": 12, "effective_density_of_valence_states_at_300_K_per_cm3": 9.9e+20, "valence_top_at": "zone-boundary point k = (0, 0, 0.5)", "distance_to_the_next_valence_band_of_its_spin_eV": 0.13}, "ground_state": {"method": "r²SCAN", "program": "dft", "energy_above_hull_meV_per_atom": 35, "magnetic_order": "antiferromagnetic"}, "notes_on_the_results": {"notes": ["Electrons, whose edge lies at the zone-boundary point k = (0, 1, 0): 17.2 mₑ along c, 110 normal to the bc plane and 190 along b, with a harmonic mean of 41.2. Their density-of-states mass, with all bands and valleys, is 23.6 mₑ. At the edge's own wavevector, the next band of its spin lies 0.20 eV higher. Among the states within 0.1 eV of the edge, that vertical distance falls to about 0.05 eV.", "HSE06 puts the conduction bottom at zone-boundary point k = (0.5, 0.5, 0), so the electrons' masses may differ from these.", "The gap of these bands, 1.24 eV, is well under HSE06's, 2.87, so their edges may be other states than the real ones, or have other shapes.", "The remaining notes are on the crystal's structure and ground state.", "The ground state's moments on plutonium are the spins alone, without the orbital moments that spin–orbit coupling brings. The real moments on plutonium, and their order, may be quite different, or they may vanish."], "on_the_method": {"known_error": "We have no test on magnets or on bands as narrow as its electrons' and holes', whose masses depend strongly on the functional, and whose real carriers often hop as small polarons."}}, "run_times": {"this_property": ["r²SCAN single point with band energies, 4 runs (14 atoms, 180 k-points, spin-polarised): from 2.5 min to 3.2 min (both of those: bands at 320 k-points) on 16 vCPUs (Intel Xeon), summing to 12 min.", "BoltzTraP2, band interpolation and Boltzmann transport (14 atoms, 12 bands, 389 irreducible k-points): 7 s on 4 vCPUs (AMD EPYC).", "Together these used 3.1 vCPU-hours."]}}